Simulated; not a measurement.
{"formula": "C6H4Cl2", "space_group": "P2_1/c", "property": "band gap", "method": {"name": "HSE06, without phonons or spin–orbit coupling, but for the values that name the coupling", "program": "dft", "known_error": "In our tests on crystals of molecules or rare-gas atoms, HSE06's gap was 2 to 4.6 eV narrower than our G₀W₀'s and 3.8 narrower than one measured band gap, though 0.3 above one edge of absorption."}, "notes": ["HSE06's band edges were sought on its k-mesh, at points where the ground state's bands lie at or near their edges, and where its own levels pointed to a narrower gap. So a place that symmetry doesn't fix is usually taken from those bands, and is only rough.", "Coordinates of k are in the reciprocal axes of the conventional cell."], "values": {"band_gap_eV": 4.9, "gap_type": "indirect", "valence_top_at": "near k = (0.14, 0.35, −0.31)", "conduction_bottom_at": "near k = (0.5, 0.44, 0)", "least_direct_gap_eV": 5.04, "least_direct_gap_at": "near k = (0.5, 0.42, 0)", "band_gap_with_spin_orbit_eV": 4.9}, "structure": {"cell": {"a": 3.82, "b": 5.618, "c": 13.85, "beta": 100.03}, "sites": [["C", "4e", 0.0101, 0.0669, 0.0975], ["C", "4e", 0.1496, 0.7152, 0.4776], ["C", "4e", 0.158, 0.6466, 0.5742], ["H", "4e", 0.0174, 0.1177, 0.1732], ["H", "4e", 0.2669, 0.6183, 0.9602], ["Cl", "4e", 0.3603, 0.6682, 0.1683]], "relaxed_in": "r²SCAN+rVV10", "starting_structure": "a measured one from the Crystallography Open Database"}, "ground_state": {"method": "r²SCAN+rVV10", "program": "dft", "energy_above_hull_meV_per_atom": 184, "band_gap_eV": 4.07, "magnetic_order": "none"}, "notes_on_the_results": {"notes": ["Spin–orbit coupling doesn't change the gap in r²SCAN on this structure, and so is taken not to change HSE06's.", "The remaining notes are on the crystal's structure and ground state.", "Its volume ends 9% smaller than in the measured structure from which it began. The calculation leaves out thermal and zero-point expansion."]}, "run_times": {"this_property": ["HSE06 single point with band energies (24 atoms, 20 k-points, bands at 9 k-points): 14 s on 16 vCPUs (AMD EPYC).", "r²SCAN single point (24 atoms, 36 k-points): 8 s on 4 vCPUs (AMD EPYC).", "r²SCAN single point (24 atoms, 140 k-points): 8 s on 16 vCPUs (AMD EPYC).", "r²SCAN single point with band energies, 3 runs (24 atoms, 36 k-points): from 6 s (bands at 44 k-points) to 8 s (bands at 94 k-points) on 16 vCPUs (AMD EPYC), summing to 20 s.", "r²SCAN+SOC single point with band energies (24 atoms, 36 k-points, with a search for the band edges over many further k-points): 15 s on 16 vCPUs (AMD EPYC).", "Together these used 16 vCPU-minutes.", "Of these, the runs added for a study of the band edges with spin–orbit coupling (methods run: r²SCAN, r²SCAN+SOC) used 12 vCPU-minutes.", "A calculation may also rest on runs that weren't added for it."]}}